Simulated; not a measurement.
{"formula": "InSn2Bi", "space_group": "I-42d", "property": "Mössbauer parameters", "of": {"nucleus": "119Sn"}, "method": {"name": "r²SCAN+rVV10", "program": "dft", "known_error": "In our tests its isomer shifts missed 27 measured ones by 0.12 mm/s on average, and its splittings were typically a quarter off, and too large for tin(II)."}, "notes": ["The parameters are for atoms at rest. Velocities are for the γ ray of 23.87 keV. The splitting has the sign of eQVzz, for the excited level's tabulated quadrupole moment Q of −132 mb (Stone, IAEA, INDC(NDS)-0833, 2021).", "The isomer shift is against CaSnO₃ or SnO₂, from the density at the nucleus by a straight line that is fitted to the measured shifts of 27 sites. How well it ranks similar crystals hasn't been tested.", "Spin–orbit coupling is left out, which can move the gradients at and beside In, Sn and Bi. In our tests it moved some heavy elements' by next to nothing, and Bi's in Bi₂Se₃ by over half."], "structure": {"cell": {"a": 6.64, "c": 13.374}, "sites": [["In", "4a", 0, 0, 0], ["Sn", "8d", 0.2331, 0.25, 0.125], ["Bi", "4b", 0, 0, 0.5]], "relaxed_in": "r²SCAN+rVV10", "starting_structure": "a calculated one from the Alexandria database"}, "values": {"sites": {"Sn": {"isomer_shift_mm_per_s": 2.24, "quadrupole_splitting_mm_per_s": 1.83, "Vzz_1e21_V_per_m2": -20.9, "asymmetry": 0.59, "Vzz_axis": "at 33° to its shortest bond (to In)"}}}, "ground_state": {"method": "r²SCAN+rVV10", "program": "dft", "energy_above_hull_meV_per_atom": 101, "magnetic_order": "none"}, "notes_on_the_results": {"notes": ["By Löwdin's projections, Sn's valence shell holds 1.41 s and 2.53 p electrons, of which the p orbital along the axis of Vzz holds 1.00 electrons, and the two across it 0.76 each on average. These counts move charge from anions to cations, so they compare only between sites with like neighbours, and to about 0.03 electron. In our tests such counts followed large changes of a gradient, but not always those of about 10%. In a few test crystals an s electron was worth about +3.6 mm/s of shift, and a p electron −0.4.", "The remaining notes are on the crystal's structure and ground state.", "Spin–orbit coupling takes the ground state's density of states at the Fermi level from 0.11 to 0.13 per eV per atom."]}, "run_times": {"this_property": ["r²SCAN+rVV10 single point with electric field gradients, 2 runs (8 atoms): 19 s (800 k-points) and 26 s (1,600 k-points) on 16 vCPUs (AMD EPYC).", "r²SCAN+rVV10 single point (8 atoms, 392 k-points): 94 s on 4 vCPUs (Intel Xeon).", "Together these used 18 vCPU-minutes."]}}